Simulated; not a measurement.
{"formula": "Pd5Au2In", "space_group": "I4/mmm", "property": "orbital make-up of the electronic states", "method": {"name": "r²SCAN, with Löwdin's projections of the states", "program": "our DFT code", "known_error": "In our tests on 61 crystals, our DFT code and VASP agreed within 0.05 eV on a centre and 1 point on a share nine times in ten, but another choice of orbitals often changes a share by 10 to 60% of itself, and typically moves a centre by 0.1 eV, or by 0.3 for an early metal's d and 0.7 for a metal's p."}, "notes": ["Our DFT code projects the states on free atoms' orbitals, made orthogonal by Löwdin's method, and our own script averages over energy, so counts and shares are approximate.", "A shell's centre is the mean energy of the middle 80% of its filled states, over all its element's atoms, and its marks are the means around their 10% and 90% points. Its count includes its share of the bonds, so a formally empty shell has one too.", "Energies are from the Fermi level, and states are counted down to −12 eV, or −17 for In 5s and In 5p. A shell may have gaps between its marks, so its centre is a mean and needn't be a level. Weight in a distant band can pull a mark far out, and the centre too.", "Densities of states are of both spins, and are converged to about 5%, except beside narrow peaks and in dips. Those at the Fermi level are averaged over about 0.1 eV, so beside a steep edge they take in its tail.", "The rest of the states lies in shells that aren't named, such as most elements' outer s, or in no orbital, as between the atoms. Most metals' empty p shells aren't projected on, so their neighbours' counts and shares take in part of that weight.", "These states are calculated without spin–orbit coupling, which would split Au 5d and In 5p."], "values": {"filled_shells": {"Pd 4d": {"electrons_per_atom": 9.4, "centre_eV": -2.28, "lower_mark_eV": -4.4, "upper_mark_eV": -0.6}, "Au 5d": {"electrons_per_atom": 9.7, "centre_eV": -4.02, "lower_mark_eV": -5.6, "upper_mark_eV": -1.5}, "In 5s": {"electrons_per_atom": 1.1, "centre_eV": -6.14, "lower_mark_eV": -7.7, "upper_mark_eV": -1.3}, "In 5p": {"electrons_per_atom": 1.9, "centre_eV": -3.59, "lower_mark_eV": -5.7, "upper_mark_eV": -1.3}}, "states_at_the_fermi_level_per_eV_per_atom": 0.51, "mean_states_per_eV_per_atom_in_ranges_from_the_fermi_level": {"−1.5 to 0 eV": 1.6, "−0.3 to 0 eV": 1.08, "0 to 0.3 eV": 0.32, "0 to 1.5 eV": 0.28}, "shares_at_the_fermi_level_percent": {"Pd 4d": 76, "Au 5d": 7, "In 5p": 3, "In 5s": 3, "the rest": 12}, "states_at_the_fermi_level_per_eV_per_atom_of_its_element": {"Pd 4d": 0.62, "Au 5d": 0.14, "In 5s": 0.11, "In 5p": 0.12}}, "structure": {"cell": {"a": 4.023, "c": 15.865}, "sites": [["Pd", "2a", 0, 0, 0], ["Pd", "8g", 0, 0.5, 0.123], ["Au", "4e", 0, 0, 0.2502], ["In", "2b", 0, 0, 0.5]], "relaxed_in": "r²SCAN", "starting_structure": "a calculated one from the Alexandria database"}, "ground_state": {"method": "r²SCAN", "program": "our DFT code", "energy_above_hull_meV_per_atom": 2, "magnetic_order": "none"}, "notes_on_the_results": {"notes": ["Within 1.5 eV of the Fermi level the density of states, per eV and atom and averaged over about 0.1 eV, is highest (2.32) at −1.45 eV. Within 1.5 eV of the Fermi level it is lowest (0.22) at +0.40 eV."]}, "run_times": {"this_property": ["Our DFT code, r²SCAN single point with density of states (8 atoms, 9×9×9 k-mesh, 17×17×17 k-mesh for the density of states): 24 s on 16 vCPUs (AMD EPYC)."]}}